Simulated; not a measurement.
{"material": "amorphous SiO₂/largely crystalline HfO₂ with an oxide layer of 75% Mg and 25% Ga", "family": "dipole layers between amorphous silica and largely crystalline hafnia", "design": {"dopant": "Ga", "codopant": "Mg", "share": 75}, "added_cations_1e14_per_cm2": {"Ga": 1.81, "Mg": 5.44}, "method": "Learned potentials made this structure. NEP89 quenched the two films, and PET-MAD relaxed them, and then, with every mass set to 25 u, melted the middle of the stack at 5000 K, held it at 3200 K for 4.5 ps, cooled it to 1400 K in 9 ps and then to 100 K, and relaxed it. r²SCAN at 500 eV (PAW, Γ point, dipole correction) then relaxed it for up to 12 steps, towards 0.12 eV/Å. Atoms tagged 0 stayed where the potentials put them, and those tagged 2 moved as one body. The undoped stacks' and crystalline oxides' values were calculated beforehand in the DFT code, with the same PAW files. A threshold shift is the vacuum step of a blank, which is the same stack with a layer of HfO₂, less this stack's.", "check_against_measurements": "This method missed its check: for six elements, differences between mean shifts were 0.32 V off, where 0.25 was allowed and predicting no change gives 0.44. That supports a large change's direction, and not its size. The other quantities are unchecked. No measured shift was compared for Ga.", "limits": "There is no silicon channel, gate metal or fixed charge, and the layer was put at the interface by hand. The potentials have no explicit long-range electrostatics. PET-MAD's energies favour large dipoles more than r²SCAN's do, so it probably exaggerates differences between layers. The slab's free faces can set its gap. The melt's height is fixed by an assumed volume for each oxide, which the added thickness mostly repeats.", "note": "This is one small glass. Its step scatters from glass to glass by 0.6 to 1.2 V, depending on the layer, so only the mean of many is a prediction. A state's shares are as the DFT code divides it among the atoms, and another division would give other shares.", "zero_of_the_shifts": "The blank only adds HfO₂ to HfO₂, which should shift nothing, yet its vacuum step lies 0.26 ± 0.05 V from that of the stack with no layer, for an unknown cause. So the zero of these shifts is unsure by about that much, and those from the blank were mostly more negative than the measured ones. This layer's mean shift is negative from the blank and positive from the stack with no layer, so the calculation doesn't show which way it moves a threshold.", "threshold_shift_of_all_cells_V": {"mean": -0.257, "standard_error": 0.077, "cells": 128, "mean_from_the_stack_with_no_layer": 0.007}, "r2SCAN": {"vacuum_step_hafnia_less_silica_eV": -1.956, "slab_gap_eV": 3.778, "highest_filled_state_shares": {"O": 0.95, "Si": 0.01, "Hf": 0.03, "Ga": 0.0, "Mg": 0.02}, "lowest_empty_state_shares": {"O": 0.43, "Si": 0.0, "Hf": 0.56, "Ga": 0.0, "Mg": 0.01}, "threshold_shift_V": 0.312, "largest_force_left_eV_per_angstrom": 0.113, "dopants": {"Ga": {"effective_coordination_number": 3.85, "oxygen_bond_angstrom": 1.834, "share_of_its_oxygens_on_Si": 0.5, "share_of_its_oxygens_on_Hf": 0.5}, "Mg": {"effective_coordination_number": 4.69, "oxygen_bond_angstrom": 2.071, "share_of_its_oxygens_on_Si": 0.48, "share_of_its_oxygens_on_Hf": 0.6}}, "Si_O_Si_bridges": 41, "oxygens_on_one_Si": 14, "O_O_bonds": 0}, "structure_from_the_learned_potentials": {"cell_angstrom": [10.5, 10.5, 28.0], "elements": "O O O O O O Si Si Si O O O Si O Si Si Si Si O O O O O Si O O O Si O O Si O O O Si O O O Si O O Si O O O O O Si Si O Si O O O O O Si O O Si O Si O Si Si Si O O Si O O O O Hf Hf O Hf Hf O O Hf O O O Hf O O O O O O O Hf O Hf O O O O O Hf Hf O O O Hf Hf Hf O Hf O Hf O O O Hf O Hf O O O O O Hf O O O O O Hf O O Hf O Hf O O O Hf O O Hf Hf O O Ga Ga O Mg Mg O O O O Mg Mg Mg O Mg O O", "tags": "11001100000011010001100001110101101101101100000100001011100001010101011112222112122221212122212121222122211211112112121221211112221211111111221211111111111111111", "positions_angstrom": [[0.789, 5.626, 12.138], [3.01, 5.679, 10.595], [2.245, 6.961, 5.887], [9.739, 0.756, 5.1], [0.159, 1.14, 10.785], [6.117, 10.31, 10.664], [4.377, 3.445, 6.668], [8.325, 4.834, 6.449], [2.793, 5.748, 6.816], [3.972, 4.904, 6.036], [1.731, 2.239, 8.739], [9.006, 8.667, 5.428], [3.636, 1.023, 11.341], [5.151, 8.235, 12.725], [6.05, 4.673, 8.677], [8.148, 1.006, 14.676], [5.438, 9.182, 6.505], [8.047, 7.608, 6.225], [8.058, 1.578, 6.871], [2.438, 2.101, 11.277], [2.619, 7.512, 12.423], [2.16, 9.079, 7.638], [0.265, 2.458, 6.677], [9.608, 6.411, 8.46], [4.755, 3.789, 8.229], [7.027, 4.072, 9.83], [1.715, 10.204, 15.028], [10.341, 10.033, 10.991], [3.973, 8.956, 5.83], [8.799, 4.586, 11.897], [6.451, 1.424, 6.749], [7.848, 2.54, 14.635], [9.749, 0.676, 14.852], [10.213, 9.863, 7.308], [10.171, 4.953, 11.118], [0.421, 3.702, 10.44], [1.187, 9.284, 5.23], [5.476, 6.018, 9.39], [2.446, 5.845, 12.13], [9.506, 5.06, 7.562], [9.661, 6.028, 10.014], [0.439, 0.355, 15.896], [5.422, 9.258, 8.148], [1.712, 4.614, 7.287], [3.032, 2.526, 6.555], [6.487, 8.022, 6.098], [5.645, 2.652, 6.037], [3.962, 6.542, 9.591], [9.346, 2.083, 6.011], [3.34, 6.514, 8.128], [2.411, 8.58, 6.102], [6.914, 4.845, 7.296], [8.817, 8.425, 15.501], [8.411, 7.38, 7.834], [0.713, 9.368, 9.79], [8.778, 9.915, 10.67], [1.164, 2.278, 10.271], [0.404, 7.352, 8.231], [8.251, 6.157, 5.512], [1.647, 2.975, 7.31], [6.047, 0.08, 5.945], [3.86, 8.42, 11.805], [5.942, 1.275, 8.282], [7.351, 3.85, 11.441], [10.173, 9.781, 5.687], [5.388, 0.044, 9.216], [8.738, 3.546, 5.527], [3.952, 0.599, 9.797], [0.667, 8.96, 8.252], [7.635, 2.286, 11.6], [4.02, 8.033, 10.25], [9.114, 5.542, 15.445], [3.375, 5.032, 13.125], [2.015, 4.417, 21.367], [9.012, 4.411, 21.373], [0.263, 0.276, 21.076], [0.268, 7.0, 22.468], [6.887, 7.698, 18.891], [5.69, 9.454, 19.28], [7.266, 5.526, 21.088], [9.391, 7.122, 14.292], [7.266, 0.277, 21.082], [5.517, 5.857, 22.9], [0.247, 2.997, 20.884], [3.764, 1.748, 22.468], [8.812, 9.599, 19.233], [2.013, 0.608, 22.885], [2.225, 2.856, 18.664], [5.512, 3.045, 22.853], [3.086, 8.4, 16.79], [2.023, 8.3, 22.832], [3.782, 8.25, 20.88], [0.259, 1.749, 22.467], [0.041, 9.846, 17.113], [3.773, 7.002, 22.468], [5.594, 4.653, 14.95], [9.018, 8.298, 22.845], [8.739, 1.809, 18.273], [2.019, 5.861, 22.891], [2.006, 3.047, 22.834], [5.518, 9.662, 21.364], [0.009, 8.565, 18.599], [9.014, 0.602, 22.893], [3.767, 0.277, 21.074], [5.523, 8.299, 22.843], [7.51, 0.213, 18.011], [4.939, 5.549, 16.603], [5.518, 4.412, 21.376], [8.803, 7.053, 18.625], [4.215, 2.423, 18.854], [5.027, 10.035, 14.942], [2.254, 3.413, 16.66], [5.509, 0.602, 22.891], [7.46, 0.292, 15.999], [5.13, 6.911, 18.354], [7.262, 1.748, 22.475], [3.811, 0.397, 17.83], [9.014, 9.662, 21.366], [0.563, 6.936, 17.514], [9.021, 5.855, 22.897], [3.772, 2.998, 20.887], [7.474, 7.243, 13.728], [3.77, 5.524, 21.083], [6.792, 8.673, 15.202], [6.205, 4.486, 12.39], [6.138, 1.618, 18.472], [5.54, 7.16, 15.558], [9.005, 3.046, 22.851], [7.26, 2.995, 20.89], [2.016, 9.666, 21.36], [1.924, 9.219, 19.246], [0.264, 5.523, 21.082], [3.789, 8.882, 18.547], [0.42, 4.155, 17.252], [9.474, 5.487, 17.468], [9.088, 4.293, 19.228], [6.958, 8.768, 17.267], [7.349, 4.686, 17.24], [3.482, 0.368, 15.816], [4.239, 3.595, 17.276], [0.262, 8.248, 20.882], [7.27, 7.002, 22.475], [7.355, 3.305, 18.734], [7.272, 8.247, 20.885], [7.433, 0.083, 13.434], [1.9, 7.08, 16.193], [7.641, 0.528, 11.439], [3.324, 9.983, 12.064], [7.518, 4.273, 15.208], [1.558, 8.895, 13.53], [1.1, 1.66, 16.596], [3.338, 2.243, 15.259], [0.946, 7.4, 14.674], [4.68, 1.612, 12.43], [5.429, 10.337, 13.031], [4.669, 3.504, 13.426], [5.751, 6.241, 13.466], [2.897, 5.5, 16.295], [0.096, 2.695, 18.699], [0.163, 9.363, 12.399], [5.522, 4.011, 19.356]]}, "structure_after_r2SCAN": {"cell_angstrom": [10.5, 10.5, 28.0], "elements": "O O O O O O Si Si Si O O O Si O Si Si Si Si O O O O O Si O O O Si O O Si O O O Si O O O Si O O Si O O O O O Si Si O Si O O O O O Si O O Si O Si O Si Si Si O O Si O O O O Hf Hf O Hf Hf O O Hf O O O Hf O O O O O O O Hf O Hf O O O O O Hf Hf O O O Hf Hf Hf O Hf O Hf O O O Hf O Hf O O O O O Hf O O O O O Hf O O Hf O Hf O O O Hf O O Hf Hf O O Ga Ga O Mg Mg O O O O Mg Mg Mg O Mg O O", "tags": "11001100000011010001100001110101101101101100000100001011100001010101011112222112122221212122212121222122211211112112121221211112221211111111221211111111111111111", "positions_angstrom": [[0.786, 5.601, 12.048], [3.018, 5.665, 10.542], [2.245, 6.961, 5.887], [9.739, 0.756, 5.1], [0.139, 1.044, 10.823], [6.059, 10.325, 10.614], [4.377, 3.445, 6.668], [8.325, 4.834, 6.449], [2.793, 5.748, 6.816], [3.972, 4.904, 6.036], [1.731, 2.239, 8.739], [9.006, 8.667, 5.428], [3.547, 1.049, 11.231], [5.129, 8.333, 12.592], [6.05, 4.673, 8.677], [8.146, 1.154, 14.336], [5.438, 9.182, 6.505], [8.047, 7.608, 6.225], [8.058, 1.578, 6.871], [2.352, 2.12, 11.242], [2.6, 7.534, 12.288], [2.16, 9.079, 7.638], [0.265, 2.458, 6.677], [9.608, 6.411, 8.46], [4.755, 3.789, 8.229], [7.107, 4.088, 9.737], [1.695, 10.385, 14.609], [10.242, 9.94, 10.894], [3.973, 8.956, 5.83], [8.771, 4.597, 11.888], [6.451, 1.424, 6.749], [7.839, 2.685, 14.248], [9.756, 0.864, 14.469], [10.213, 9.863, 7.308], [10.134, 4.924, 11.084], [0.284, 3.628, 10.391], [1.187, 9.284, 5.23], [5.49, 6.015, 9.401], [2.425, 5.864, 12.052], [9.506, 5.06, 7.562], [9.639, 6.036, 10.014], [0.439, 0.508, 15.508], [5.422, 9.258, 8.148], [1.712, 4.614, 7.287], [3.032, 2.526, 6.555], [6.487, 8.022, 6.098], [5.645, 2.652, 6.037], [3.976, 6.542, 9.566], [9.346, 2.083, 6.011], [3.34, 6.514, 8.128], [2.411, 8.58, 6.102], [6.914, 4.845, 7.296], [8.803, 8.706, 14.938], [8.411, 7.38, 7.834], [0.761, 9.339, 9.795], [8.729, 9.885, 10.393], [1.077, 2.233, 10.242], [0.404, 7.352, 8.231], [8.251, 6.157, 5.512], [1.647, 2.975, 7.31], [6.047, 0.08, 5.945], [3.824, 8.465, 11.697], [5.942, 1.275, 8.282], [7.368, 3.834, 11.339], [10.173, 9.781, 5.687], [5.333, 0.05, 9.169], [8.738, 3.546, 5.527], [3.881, 0.596, 9.703], [0.667, 8.96, 8.252], [7.739, 2.285, 11.377], [4.011, 8.054, 10.162], [9.143, 5.799, 15.001], [3.349, 5.079, 13.065], [2.06, 4.526, 20.875], [9.057, 4.52, 20.881], [0.308, 0.385, 20.583], [0.314, 7.11, 21.976], [6.965, 7.812, 18.413], [5.764, 9.598, 18.793], [7.311, 5.635, 20.596], [9.413, 7.416, 13.749], [7.311, 0.386, 20.59], [5.563, 5.966, 22.407], [0.293, 3.106, 20.392], [3.81, 1.857, 21.976], [8.846, 9.697, 18.773], [2.058, 0.717, 22.393], [2.268, 3.067, 18.203], [5.557, 3.154, 22.36], [3.13, 8.588, 16.323], [2.068, 8.41, 22.339], [3.827, 8.359, 20.388], [0.304, 1.858, 21.975], [0.059, 9.941, 16.67], [3.818, 7.112, 21.975], [5.636, 4.709, 14.658], [9.064, 8.407, 22.353], [8.764, 1.923, 17.808], [2.064, 5.97, 22.399], [2.052, 3.156, 22.342], [5.564, 9.771, 20.871], [0.058, 8.662, 18.152], [9.06, 0.712, 22.401], [3.813, 0.386, 20.581], [5.568, 8.408, 22.351], [7.515, 0.331, 17.609], [5.087, 5.568, 16.346], [5.563, 4.521, 20.884], [8.874, 7.186, 18.15], [4.245, 2.52, 18.387], [5.05, 10.15, 14.614], [2.302, 3.577, 16.195], [5.555, 0.711, 22.399], [7.434, 0.485, 15.641], [5.156, 7.08, 17.973], [7.307, 1.858, 21.983], [3.84, 0.546, 17.407], [9.059, 9.771, 20.874], [0.667, 7.024, 17.152], [9.066, 5.964, 22.405], [3.818, 3.107, 20.394], [7.456, 7.281, 13.339], [3.815, 5.634, 20.591], [6.759, 8.735, 14.77], [6.162, 4.445, 12.205], [6.17, 1.753, 18.084], [5.586, 7.188, 15.242], [9.051, 3.155, 22.359], [7.306, 3.104, 20.398], [2.062, 9.776, 20.868], [1.983, 9.324, 18.775], [0.31, 5.632, 20.59], [3.855, 8.997, 18.09], [0.438, 4.278, 16.698], [9.541, 5.642, 16.958], [9.134, 4.41, 18.738], [7.024, 8.873, 16.804], [7.342, 4.881, 16.808], [3.483, 0.47, 15.414], [4.307, 3.599, 16.777], [0.308, 8.357, 20.39], [7.316, 7.112, 21.982], [7.404, 3.435, 18.25], [7.317, 8.356, 20.393], [7.453, 0.163, 13.132], [1.994, 7.174, 15.822], [7.66, 0.543, 11.21], [3.192, 10.002, 11.933], [7.607, 4.484, 14.684], [1.535, 8.987, 13.257], [1.099, 1.787, 16.251], [3.331, 2.35, 14.799], [0.942, 7.502, 14.389], [4.648, 1.645, 12.236], [5.483, 10.426, 12.713], [4.621, 3.488, 13.311], [5.707, 6.242, 13.253], [2.997, 5.624, 16.03], [0.137, 2.791, 18.119], [-0.11, 9.091, 12.275], [5.553, 4.191, 18.84]]}, "run_times": ["melt and quench of 2 cells with the learned potential PET-MAD, 64 runs (161 atoms): 2,047 to 5,762 s each on 4 vCPUs (AMD EPYC, Intel Xeon).", "r²SCAN relaxation, 128 runs (161 atoms): 95 to 1,109 s each on 16 vCPUs (AMD EPYC, Intel Xeon).", "HSE06 single point, 4 runs (161 atoms): 437 to 727 s each on 16 vCPUs (AMD EPYC, Intel Xeon)."]}